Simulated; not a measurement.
{"step": "CHCHC(C)O* → CCHC(C)O* + H*", "face": "Mo(321)", "about": "Part of a network of reactions for the thermal atomic layer deposition of Mo on itself. The slab was cut from the crystal at rev-vdW-DF2's lattice (a = 3.149 Å), and is 8.2 Å thick, with its lowest 45% of atoms held. It has narrow (110) terraces, between close-packed steps. In rev-vdW-DF2's tests of this slab with Cl, CO and an adatom, a finer k-mesh than the energies' moved an energy of adsorption by up to 0.02 eV (0.9%), a wider cell (where the site was the same) by 0.010 eV (0.5%), and more held layers by 0.007 eV (0.4%), where the percentages are of those energies' mean size.", "method": "Plane-wave PAW DFT in our DFT code. rev-vdW-DF2 made the structures and vibrations, from starts that learned potentials proposed, and r²SCAN+rVV10, optB88-vdW and RPBE are single points on those structures. optB88-vdW is close kin to rev-vdW-DF2, so their agreement shows little, and RPBE has no dispersion, so it binds large fragments too weakly. A star marks what is adsorbed. Each fragment is alone in its cell on a clean face, where a film that grows is crowded and rough. Energies are electronic, with no zero-point energy unless they say so. The slab is Mo66, with its lowest 30 atoms held, in a cell of 1.11 nm² by 25 Å, with a dipole correction. Its k-mesh is 2×2 shifted for structures and 3×3 for energies, which are extrapolated from a Gaussian smearing of 0.2 eV. Each energy had a search for lower electronic states. rev-vdW-DF2's also tested for a magnet, and the other methods have spin only where it found one. Wavenumbers are with the slab held still, so by the reduced mass the stretch of a bond to one of its atoms is too low, by up to about half where that atom is much the lighter. Reactants and products are each at their lowest found, and apart, from runs that aren't among those timed here. Atoms count as bonded within 1.22 times the sum of their covalent radii plus 0.1 Å, and hollows of different stacking aren't told apart.", "search": "The learned potential PET-MAD began 18 scans and 40 guesses with the bonds half made, and refined the lowest, which it also tried at 24 other places. Another learned potential climbed from 32 copies of the lowest tops. DFT tried 2 of the lowest paths, and a lower one may exist. Moves between sites and conformers are taken to be faster than the step. One calculator jumped between all these structures, which is the likely cause of any warning on its trajectory's energy.", "known_errors": ["Against 15 barriers of small molecules on Ru, Rh, Ir and NiAl, derived from measurements (three are those of functionals that match molecular beams, one of them RPBE), the mean absolute error was 0.41 eV (46% of the mean size) in rev-vdW-DF2, 0.50 (55%) in r²SCAN+rVV10, 0.35 (39%) in optB88-vdW and 0.16 (18%) in RPBE. On average rev-vdW-DF2 put the 7 from the gas 0.56 eV (77%) too low, the 5 splittings on the surface 0.29 eV (31%) too low and the 3 recombinations 0.28 eV (22%) too high. In rev-vdW-DF2, 29 differences between them of over 0.2 eV (0.87 on average) were 58% off, and 86% had the right sign. So rev-vdW-DF2 missed our pass mark (0.2 eV and 25%, with differences under 50% off and 85% right in sign). RPBE met it. Trends between faces are barely tested. No measured case had a halogen, a precursor or a large ligand, or was on Mo or a silicide.", "A random 162 steps were searched again on PET-MAD alone, about three times as hard and from another seed. In rev-vdW-DF2 its top was over 0.1 eV lower (about 14% of a typical barrier) in 24, and that much higher in 11. Only 10 of the lower ones were converged saddles that lead to the products, and those were at most 0.5 eV lower.", "As a test of the program alone, VASP made r²SCAN+rVV10 single points on the same structures for 1099 steps of smaller fragments without spin. Its barriers differed from our DFT code's by a mean 0.004 eV (0.6% of their mean size), and by at most 0.03."], "outcome": "The top is a saddle that was converged on DFT's forces, with a negative curvature along its mode. DFT relaxations from its two sides gave the structures before and after it. Those could stop at 0.05 eV/Å, so either may be a shelf and no true minimum.", "top_above_the_reactants_eV": {"rev-vdW-DF2": 0.52, "r²SCAN+rVV10": 0.51, "optB88-vdW": 0.55, "RPBE": 0.43, "range": "0.12 eV, 24% of their mean size (0.04 eV without RPBE)"}, "reaction_energy_eV": {"rev-vdW-DF2": -0.33, "r²SCAN+rVV10": -0.41, "optB88-vdW": -0.34, "RPBE": -0.37, "range": "0.08 eV, 22% of their mean size (0.08 eV without RPBE)", "signs": "agree"}, "rates": {"about": "By transition-state theory, at kT/h over the highest in free energy of the top and the two sides, with no tunnelling, diffusion or count of equivalent paths. Where two fragments meet, a constant is per site, and is to be multiplied by both coverages. The adsorbate's atoms vibrate harmonically on a rigid slab, with imaginary modes and those under 50 cm⁻¹ raised to that, which understates the entropy of what is loosely bound.", "°C": [200, 300, 400], "forward": {"rev-vdW-DF2_zero_point_change_to_the_top_eV": -0.11, "rev-vdW-DF2_prefactor_over_the_top_at_300_°C_per_s": "1.2e+13", "log10_rate_constant_per_s": {"rev-vdW-DF2": [8.7, 9.5, 10.1], "r²SCAN+rVV10": [8.8, 9.6, 10.2], "optB88-vdW": [8.4, 9.3, 9.9], "RPBE": [9.6, 10.3, 10.7], "range": [1.2, 1.0, 0.8], "range_without_RPBE": [0.4, 0.3, 0.3]}}, "backward": {"rev-vdW-DF2_zero_point_change_to_the_top_eV": -0.02, "rev-vdW-DF2_prefactor_over_the_top_at_300_°C_per_s": "1.1e+13", "log10_rate_constant_per_s": {"rev-vdW-DF2": [4.1, 5.7, 6.8], "r²SCAN+rVV10": [3.4, 5.1, 6.3], "optB88-vdW": [3.8, 5.4, 6.6], "RPBE": [4.6, 6.1, 7.2], "range": [1.2, 1.0, 0.9], "range_without_RPBE": [0.7, 0.6, 0.5]}}}, "in_rev-vdW-DF2": {"apart": {"CHCHC(C)O*": "C to 3 Mo (×2); C to 2 Mo; O to 2 Mo; C to 1 Mo; H to 1 Mo", "CCHC(C)O*": "C to 3 Mo (×2); C to 1 Mo; C to 2 Mo; O to 2 Mo", "H*": "H to 2 Mo"}, "along_the_path": {"before": {"eV_against_the_top_on_the_structures_mesh": -0.5, "parting_C6–H7_Å": 1.14, "bonded": "C to 4 Mo; C to 1 Mo (×2); O to 2 Mo; C to 3 Mo; H to 1 Mo"}, "top": {"eV_against_the_top_on_the_structures_mesh": 0.0, "parting_C6–H7_Å": 1.55, "bonded": "C to 4 Mo; C to 1 Mo (×2); O to 2 Mo; C to 3 Mo; H to 1 Mo"}, "after": {"eV_against_the_top_on_the_structures_mesh": -0.62, "parting_C6–H7_Å": 2.66, "bonded": "C to 4 Mo; C to 1 Mo (×2); O to 2 Mo; C to 3 Mo; H to 2 Mo"}}, "at_the_top": {"bonds_to_the_slab_Å": {"C1–Mo(s)": [2.12, 2.18, 2.22, 2.26], "C2–Mo(s)": [2.54], "O3–Mo(s)": [2.06, 2.52], "C4–Mo(s)": [2.4], "C6–Mo(s)": [2.12, 2.15, 2.2], "H7–Mo(s)": [1.84]}, "own_bonds_Å": {"C1–C2": 1.43, "C2–O3": 1.38, "C2–C4": 1.46, "C4–H5": 1.09, "C4–C6": 1.43}, "bader_charge_e": -2.47, "bader_charges_e": {"C1": -0.9, "C2": 0.46, "O3": -1.09, "C4": -0.12, "H5": 0.06, "C6": -0.69, "H7": -0.19}, "work_function_eV": {"clean": 4.45, "with_it": 4.58}, "d_band_centre_of_the_bonded_atoms_when_clean_eV": -0.19, "largest_move_of_a_slab_atom_Å": 0.23, "wavenumbers_cm-1": "1073i 138 250 301 327 369 407 459 490 542 548 612 633 740 906 1076 1161 1263 1298 1541 3039", "structure_Å": "C1 0.00 0.00 0.11; C2 -0.84 0.73 1.00; O3 -1.90 0.05 1.55; C4 -0.42 2.07 1.42; H5 -0.96 2.59 2.21; C6 0.86 2.44 0.90; H7 1.18 3.85 1.45; Mo(s) 0.73 -1.21 -1.47; Mo(s) -1.34 0.76 -1.48; Mo(s) 1.64 1.20 -0.68; Mo(s) -1.27 -1.87 0.05; Mo(s) -3.37 0.02 0.12; Mo(s) -0.45 3.20 -0.70; Mo(s) 2.42 3.64 0.10"}}, "run_times": ["a search for a fragment's poses with the learned potential PET-MAD (73 atoms): 420 s on 16 vCPUs (AMD EPYC).", "a search for a step's saddles with the learned potential PET-MAD (73 atoms): 257 s on 16 vCPUs (AMD EPYC).", "rev-vdW-DF2 search for a saddle and its ends in our DFT code, with the learned potential PET-MAD choosing the steps (73 atoms): 869 s on 16 vCPUs (AMD EPYC).", "rev-vdW-DF2 relaxation of a slab in our DFT code (66 atoms): 29 s on 16 vCPUs (AMD EPYC).", "rev-vdW-DF2 single point on a slab in our DFT code, with a search for lower electronic states, 3 runs (66 to 73 atoms): 16 to 1,009 s each on 16 vCPUs (AMD EPYC, Intel Xeon).", "r²SCAN+rVV10 single point on a slab in our DFT code, with a search for lower electronic states, 2 runs (66 to 73 atoms): 117 to 355 s each on 16 vCPUs (AMD EPYC, Intel Xeon).", "optB88-vdW single point on a slab in our DFT code, with a search for lower electronic states, 2 runs (66 to 73 atoms): 36 to 56 s each on 16 vCPUs (AMD EPYC).", "RPBE single point on a slab in our DFT code, with a search for lower electronic states, 2 runs (66 to 73 atoms): 34 to 153 s each on 16 vCPUs (AMD EPYC, Intel Xeon).", "searches for saddles and their ends with a learned potential, and not DFT (73 atoms): 37 s on one shared H100.", "rev-vdW-DF2 force constants of an adsorbate by finite differences in our DFT code, 2 runs (73 atoms): 262 to 401 s each on 16 vCPUs (AMD EPYC)."]}